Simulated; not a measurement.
{"formula": "La2Zn5Al3", "space_group": "P-4m2", "property": "optical response and colour of a metal", "method": {"name": "r²SCAN", "program": "dft", "known_error": "In our tests on 21 metals, its reflectance near 633 nm missed the measured one by 4 percentage points in the median, but by 19 to 28 in copper, TiN and AuAl₂, and in an earlier test by 38 in VN."}, "notes": ["The spectrum is that of independent particles, without local fields or spin–orbit coupling. The free electrons' damping isn't calculated, but taken as 0.1 eV. The transitions between bands are smeared by 0.1 eV, and their lifetimes, which would smooth peaks and dips, are left out.", "A reflectance is a flat surface's at normal incidence, and the colour is that of its mirror reflection in daylight. They and ε are means over polarisations. The film is free-standing and has that mean ε, and the sunlight is AM1.5G. The sphere is far smaller than the wavelength, and a value for a range is a mean over photon energy.", "r²SCAN misplaces the f levels of La, so the transitions from or to them are unreliable.", "The lowest plasmon is taken as the first energy at which ε₁ rises through zero with an ε₂ under 2, or under 5 if that zero is sharp. The strongest peak of energy loss can lie far higher. Over 8 eV ε₁ often grazes zero, so the plasmon can be many eV wide, and another zero could have counted. Its energy hasn't been tested against measurement."], "values": {"unscreened_plasma_energy_of_free_electrons_eV": 4.32, "least_unscreened_plasma_energy_over_polarisations_eV": 3.93, "polarisation_of_plasmon_and_onset": "across c", "lowest_plasmon_eV": 12.99, "interband_onset_eV": null, "reflectance_percent": {"450 nm": 58, "550 nm": 60, "633 nm": 57, "650 nm": 57}, "permittivity_at_633_nm": {"ε1": -0.78, "ε2": 25}, "interband_ε2": {"0.5 eV": 55, "0.75 eV": 27, "1 eV": 24, "1.25 eV": 31, "1.5 eV": 33, "2 eV": 25, "3 eV": 14, "5 eV": 7.7}, "plasmonic_quality_−ε1/ε2_at_633_nm": 0.03, "colour_CIELAB": {"L*": 82, "a*": -2, "b*": 2, "C*": 3}, "sunlight_absorbed_by_an_opaque_piece_percent": 39, "daylight_through_a_10_nm_film_percent": 19, "width_of_hyperbolic_range_eV": 0.0, "absorption_of_a_small_sphere_in_water_um2_per_um3": {"400 to 700 nm": 14, "700 to 1350 nm": 4.8}, "mean_interband_ε2_from_800_to_2500_nm": 31}, "structure": {"cell": {"a": 4.34, "c": 10.563}, "sites": [["La", "2g", 0, 0.5, 0.2435], ["Zn", "1a", 0, 0, 0], ["Zn", "1b", 0.5, 0.5, 0], ["Zn", "1c", 0.5, 0.5, 0.5], ["Zn", "2g", 0, 0.5, 0.8776], ["Al", "1d", 0, 0, 0.5], ["Al", "2g", 0, 0.5, 0.6417]], "relaxed_in": "r²SCAN", "starting_structure": "a calculated one from the Alexandria database"}, "ground_state": {"method": "r²SCAN", "program": "dft", "energy_above_hull_meV_per_atom": 48, "magnetic_order": "none"}, "notes_on_the_results": {"notes": ["The free electrons' plasma energy is 4.32 eV (4.5 across c and 3.9 along c). The plasmon is given for light polarised across c, where the crystal conducts best. That polarisation's ε₁ first rises through zero at 0.97 eV, but with an ε₂ of 25 that is too damped to count as a plasmon. The lowest zero that is sharp, or has little loss, is the plasmon at 12.99 eV.", "Up to 8 eV, the mean ε₂ of the transitions between bands has a local peak of 34 at 1.4 eV. For light polarised across c, the ε₂ of the transitions between bands is already over 1 at 0.3 eV, the lowest energy that is looked at, so no onset is given. A clear window, in which it stays under 1 just above the plasmon, is looked for only where the plasmon lies under 5 eV.", "At 633 nm, depending on the polarisation, it reflects 59% across c and 55% along c, a contrast of 4 points.", "The absorption of a small sphere of it in water has no strong, clear peak between 0.5 and 5 eV, but rises to 68 μm² per μm³ by 5 eV. The sphere's plasmon needs ε₁ near −3.5 and a small ε₂.", "From 0.97 eV to 1.48 eV, ε₁ is negative for one polarisation and positive for another. But to count as hyperbolic it has to be larger in size than ε₂ in both, and no such range is 0.05 eV wide. Within that stretch it comes nearest at 1.08 eV, where ε is 7.2 + 28i across c and −6.1 + 25i along c.", "The remaining notes are on the crystal's structure and ground state.", "Another structure of this formula, one from Alexandria in space group Ibam, lies 30 meV per atom below the crystal."]}, "run_times": {"this_property": ["r²SCAN single point with independent-particle optics (10 atoms, 294 k-points, 147-point k-mesh for the optics, 129 bands, k·p interpolation between the k-points): 47 s on 4 vCPUs (AMD EPYC)."]}}